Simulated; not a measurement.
{"formula": "Sr2CaCu9", "space_group": "R-3m", "property": "relaxed structure and formation energy", "method": {"name": "r²SCAN", "program": "dft", "known_error": "On alloys and other crystals with few anions or none in our tests, it missed measured formation enthalpies by 0.05 eV per atom and volumes by 1.5% on average. Its competing phases and elements may have used any of our builds. Put on one zero, their energies agreed within 0.13 meV per atom in nine of ten, but about one magnetic run in fifty ended in another state."}, "notes": ["A learned potential took the relaxation's first steps, and DFT finished it. No distortion of lower symmetry was looked for, except any that an order of spins or orbitals brings, so the crystal may be unstable against one.", "The hull is built from a list of measured and predicted phases of these elements, in the same method. Most of those were relaxed by a learned potential and then loosely by DFT, which in a few left the potential's cell as it was.", "In our tests the cohesive energies of 22 transition metals missed by 0.4 eV per atom on average, and a compound carries its elements' errors in proportion.", "The states at the Fermi level are averaged over about 0.1 eV.", "A label such as Cu1 counts that element's sites, in the structure's order.", "The formation energy is relative to fcc Sr (ferromagnetic in r²SCAN, unlike the real metal; the moments lower that metal by about 8 meV per Sr atom), fcc Ca and fcc Cu.", "Our list of phases has no other structure of this formula, so none was compared."], "structure": {"cell": {"a": 5.225, "c": 25.592}, "sites": [["Sr", "6c", 0, 0, 0.1396], ["Ca", "3a", 0, 0, 0], ["Cu", "3b", 0, 0, 0.5], ["Cu", "6c", 0, 0, 0.3314], ["Cu", "18h", 0.1631, 0.8369, 0.4107]], "relaxed_in": "r²SCAN", "before_relaxation": {"source": "a calculated one from the Alexandria database", "space_group": "R-3m", "cell": {"a": 5.3, "c": 25.751}, "sites": [["Sr", "6c", 0, 0, 0.1396], ["Ca", "3a", 0, 0, 0], ["Cu", "3b", 0, 0, 0.5], ["Cu", "6c", 0, 0, 0.3317], ["Cu", "18h", 0.1639, 0.8361, 0.4111]]}}, "values": {"formation_energy_eV_per_atom": -0.01, "energy_above_hull_meV_per_atom": 81, "cohesive_energy_eV_per_atom": 3.4, "band_gap_eV": 0.0, "states_at_fermi_level_per_eV_per_atom": 0.46, "unenhanced_sommerfeld_coefficient_mJ_per_K2_per_mol_of_atoms": 1.08, "density_g_per_cm3": 6.48, "volume_Å3_per_atom": 16.81, "magnetic_order": "none", "dimensions_of_bonding": 3, "is_polar": false, "nearest_neighbours_Å": {"Cu–Cu": 2.47, "Ca–Cu": 3.02, "Sr–Cu": 3.06}, "neighbours": {"Sr": "12 Cu (6 at 3.06, 3 at 3.10 and 3 at 3.35 Å), 3 Sr at 3.32 Å and 1 Ca at 3.57 Å", "Ca": "18 Cu (6 at 3.02 and 12 at 3.28 Å) and 2 Sr at 3.57 Å", "Cu1": "6 Cu at 2.72 Å and 6 Sr at 3.10 Å [icosahedron]", "Cu2": "9 Cu (3 at 2.47, 3 at 2.51 and 3 at 3.02 Å) and 3 Ca at 3.02 Å", "Cu3": "7 Cu at 2.47 to 2.72 Å, 3 Sr (2 at 3.06 and 1 at 3.35 Å) and 2 Ca at 3.28 Å [icosahedron]"}, "lowest_mixture_of_other_formulas": [{"formula": "CaCu5", "space_group": "P6/mmm", "share_of_atoms": 0.5, "formation_energy_eV_per_atom": -0.115, "structure_is_from": "the Materials Project"}, {"formula": "SrCu3", "space_group": "R-3m", "share_of_atoms": 0.333, "formation_energy_eV_per_atom": -0.062, "structure_is_from": "OQMD"}, {"formula": "SrCu", "space_group": "P6_3/mmc", "share_of_atoms": 0.167, "formation_energy_eV_per_atom": -0.076, "structure_is_from": "the Materials Project"}], "energy_above_that_mixture_meV_per_atom": 81}, "notes_on_the_results": {"notes": ["No lower state came from starting with parallel spins."]}, "run_times": {"relaxation_and_ground_state": ["The learned potential PET-MAD, first guess at the structure, which DFT may not use (12 atoms): 14 s on 4 vCPUs (AMD EPYC).", "r²SCAN single point, 5 runs (12 atoms): from 20 s (49 k-points, spin-polarised) to 42 s (500 k-points) on 4 vCPUs (Intel Xeon), summing to 2.5 min.", "r²SCAN relaxation, 2 runs (12 atoms): 6 s (196 k-points, 5 steps) and 15 s (500 k-points, 4 steps) on 16 vCPUs.", "r²SCAN single point with band energies (12 atoms, 256 k-points, bands at 150 k-points): 31 s on 16 vCPUs (Intel Xeon).", "Together these used 25 vCPU-minutes."]}}